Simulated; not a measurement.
{"formula": "Ta4VMn5", "space_group": "P4/mmm", "property": "surface energy and work function", "of": {"face": "(0 0 1)", "terminations": ["Ta, with Mn at 1.50 Å, Ta at 3.04 Å, Mn at 4.55 Å, Ta at 6.07 Å and Mn at 7.61 Å beneath it as cut", "Mn, with V at 1.44 Å beneath it as cut"]}, "method": {"name": "r²SCAN on a slab", "program": "dft", "known_error": "In our r²SCAN tests on four faces of Fe and Ni, work functions were 0.25 to 1.0 eV too low, and Fe's mean surface energy matched measurement; other magnets' are untested."}, "notes": ["The slab was started in the crystal's magnetic order, and no other was tried at the face.", "The surface stress is rough: in our test on one face of a metal, it went from 0.8 to 1.9 N/m with the mesh and the thickness.", "The moments are sizes, for each element's outermost atoms, however deep those lie. Each is within a sphere whose radius is about 0.4 of its atom's shortest bond, so a change in that bond at the face changes the value by that alone.", "The cut breaks 43.2 Ta–Mn (2.70 Å), 10.8 Mn–Mn (3.13 Å) and 10.8 Ta–V (3.06 Å) bonds per nm², for the two new faces together.", "The slab's two sides differ, so its energy and stress are their means, and any pair of numbers is in the order of the terminations.", "The slab is bare and stoichiometric. A learned potential (PET-OMat) chose its cut and starting positions, from which r²SCAN relaxed it, with its middle held. A reconstruction may have been missed, and no other thickness was tried.", "The values leave out spin–orbit coupling.", "The remaining notes are on the crystal's structure and ground state.", "r²SCAN can give a metal moments that are too large, or that the real one lacks, and can choose the wrong order."], "structure": {"cell": {"a": 3.043, "c": 15.236}, "sites": [["Ta", "2g", 0, 0, 0.2011], ["Ta", "2g", 0, 0, 0.4003], ["V", "1a", 0, 0, 0], ["Mn", "1d", 0.5, 0.5, 0.5], ["Mn", "2h", 0.5, 0.5, 0.0943], ["Mn", "2h", 0.5, 0.5, 0.2994]], "relaxed_in": "r²SCAN", "starting_structure": "a calculated one from the Alexandria database", "slab": {"atoms": 10, "thickness_A": 15.2, "surface_cell": {"a": 3.04, "b": 3.04, "gamma": 90.0}}}, "values": {"mean_surface_energy_J_per_m2": 2.31, "work_function_eV": [4.55, 3.83], "mean_tensile_surface_stress_averaged_over_directions_N_per_m": 3.2, "outer_atoms_move_out_from_slab_middle_A": [{"Ta": -0.07}, {"Mn": 0.13}], "moment_within_spheres_of_topmost_atoms_μB": [{"Ta": 0.02, "Mn": 0.01, "V": 2.16}, {"Ta": 0.32, "Mn": 3.84, "V": 2.16}], "their_moment_within_spheres_in_the_crystal_μB": [{"Ta": 0.32, "Mn": 0.01, "V": 1.89}, {"Ta": 0.32, "Mn": 2.5, "V": 1.89}]}, "ground_state": {"method": "r²SCAN", "program": "dft", "energy_above_hull_meV_per_atom": 43, "magnetic_order": "ferrimagnetic"}, "run_times": {"this_property": ["The learned potential PET-OMat, first guess at the structure, which DFT may not use (10 atoms): 8 s on 4 vCPUs (AMD EPYC).", "The learned potential PET-OMat, screening and relaxations of candidate slabs, 3 runs (at most 96 atoms): from 23 s (1 face) to 2.4 min (15 faces) on 16 vCPUs (AMD EPYC), summing to 3.2 min.", "r²SCAN relaxation in a fixed cell, 3 runs (spin-polarised, cell with vacuum): from 14 s (10 atoms, 144 k-points, 5 steps) to 2.5 min (40 atoms, 36 k-points, 6 steps) on 16 vCPUs (AMD EPYC), summing to 4.2 min.", "r²SCAN single point, 6 runs (spin-polarised): from 12 s (10 atoms, 324 k-points, cell with vacuum) to 2.7 min (50 atoms, 52 k-points, cell with vacuum) on 16 vCPUs, summing to 7.3 min.", "Together these used 3.9 vCPU-hours.", "These runs were for 3 cuts of its faces together."]}}